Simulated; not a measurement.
{"formula": "SrMnCuGe2", "space_group": "I-4m2", "property": "surface energy and work function", "of": {"face": "(0 0 1)", "terminations": ["Sr, with Ge at 1.32 Å beneath it as cut", "Ge, with MnCu at 1.34 Å beneath it as cut"]}, "method": {"name": "r²SCAN on a slab", "program": "dft", "known_error": "In our r²SCAN tests on four faces of Fe and Ni, work functions were 0.25 to 1.0 eV too low, and Fe's mean surface energy matched measurement; other magnets' are untested."}, "notes": ["The slab was started in the crystal's magnetic order, and no other was tried at the face.", "The surface stress is rough: in our test on one face of a metal, it went from 0.8 to 1.9 N/m with the mesh and the thickness.", "The moments are sizes, for each element's outermost atoms, however deep those lie. Each is within a sphere whose radius is about 0.4 of its atom's shortest bond, so a change in that bond at the face changes the value by that alone.", "The cut breaks 22.0 Sr–Ge (3.30 Å), 11.0 Sr–Cu (3.42 Å), 11.0 Sr–Mn (3.42 Å) and 5.5 Ge–Ge (2.65 Å) bonds per nm², for the two new faces together.", "The slab's two sides differ, so its energy and stress are their means, and any pair of numbers is in the order of the terminations.", "The slab is bare and stoichiometric. A learned potential (PET-OMat) chose its cut and starting positions, from which r²SCAN relaxed it, with its middle held. A reconstruction may have been missed, and no other thickness was tried.", "The remaining notes are on the crystal's structure and ground state.", "r²SCAN can give a metal moments that are too large, or that the real one lacks, and can choose the wrong order."], "caution": "The crystal's structure or ground state is in some doubt; see the notes after the results.", "structure": {"cell": {"a": 4.269, "c": 10.676}, "sites": [["Sr", "2a", 0, 0, 0], ["Mn", "2c", 0, 0.5, 0.25], ["Cu", "2d", 0, 0.5, 0.75], ["Ge", "4e", 0, 0, 0.376]], "relaxed_in": "r²SCAN", "starting_structure": "a calculated one from the Alexandria database", "slab": {"atoms": 10, "thickness_A": 10.7, "surface_cell": {"a": 4.27, "b": 4.27, "gamma": 90.0}}}, "values": {"mean_surface_energy_J_per_m2": 1.1, "work_function_eV": [2.35, 4.87], "mean_tensile_surface_stress_averaged_over_directions_N_per_m": 0.4, "outer_atoms_move_out_from_slab_middle_A": [{"Sr": -0.15}, {"Ge": -0.26}], "moment_within_spheres_of_topmost_atoms_μB": [{"Mn": 3.81}, {"Mn": 3.42}], "their_moment_within_spheres_in_the_crystal_μB": [{"Mn": 3.77}, {"Mn": 3.77}]}, "ground_state": {"method": "r²SCAN", "program": "dft", "energy_above_hull_meV_per_atom": 12, "magnetic_order": "antiferromagnetic", "kind_of_order_is_decided_in_this_method": false}, "notes_on_the_results": {"notes": ["Another cut of this face gives 1.06 J/m².", "The remaining notes are on the crystal's structure and ground state.", "The magnetic order is undecided, since the lowest states are too close to rank with confidence."]}, "run_times": {"this_property": ["The learned potential PET-OMat, first guess at the structure, which DFT may not use (10 atoms): 13 s on 4 vCPUs (AMD EPYC).", "The learned potential PET-OMat, screening and relaxations of candidate slabs, 3 runs (at most 96 atoms): from 23 s (1 face) to 3.0 min (13 faces) on 16 vCPUs (AMD EPYC), summing to 4.7 min.", "r²SCAN relaxation in a fixed cell, 5 runs (spin-polarised, cell with vacuum): from 19 s (10 atoms, 81 k-points, 4 steps) to 2.0 min (30 atoms, 36 k-points, 5 steps) on 16 vCPUs (AMD EPYC), summing to 5.7 min.", "r²SCAN single point, 9 runs (spin-polarised): from 31 s (10 atoms, 1,183 k-points) to 2.3 min (40 atoms, 52 k-points, cell with vacuum) on 16 vCPUs, summing to 11 min.", "Together these used 5.6 vCPU-hours.", "These runs were for 5 cuts of its faces together."]}}